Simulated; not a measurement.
{"formula": "LaCrSbO6", "space_group": "Cc", "property": "lattice thermal conductivity", "of": {"temperature_K": 300}, "method": {"name": "the phonons' Boltzmann equation with three-phonon, four-phonon and isotope scattering but none by spins, and wave-like tunnelling between branches, on forces from r²SCAN+U", "program": "The DFT code, phono3py 4.13 and FourPhonon 1.3, with our own scripts for the force constants", "known_error": "In our test of r²SCAN near 300 K on 44 crystals that are bonded in three dimensions, it lay typically 13% above single crystals' measured values and 50% above polycrystals', and one in ten was off by a factor of 2. None of those was a metal or a magnet, or held hydrogen."}, "notes": ["The crystal is taken as perfectly ordered, and any mixing of its elements on one kind of site, as in a solid solution, would usually lower the conductivity, and greatly if their masses differ widely.", "The conductivity is a mean over directions, for the perfect lattice as it is at 0 K, whether or not that survives to this temperature.", "The force constants were fitted to the forces in 70 randomly displaced supercells, with Born charges found by perturbation theory with PBEsol+U, on the crystal as relaxed in that, with a U of 2.8 eV on Cr.", "The forces are those of the antiferromagnetic state that was calculated, at 0 K. Heat that the spins carry is left out, and so is their scattering of phonons. That scattering would lower the lattice's part, above all where the spins are disordered. In our test at 300 K, MnF₂, MnO and MnTe, and NiO and Fe₂O₃ with a U, came out at 0.7 to 1.4 times their measured conductivities, but Cr₂O₃ at 3.4 times.", "The strongest bonds set the cubic forces' share, which says little of a loosely held atom.", "The carriers' medians are weighted by the heat that each mode carries, and that of the free path needn't be the product of the other two. These medians follow whichever modes still carry the heat, so more scattering can raise them.", "Branches are counted from the lowest at each wavevector.", "The phonons' mesh has 450 wavevectors, and a listed mode's share of the heat is that of all its equivalent wavevectors together. The modes nearest Γ also stand for the longer waves that the mesh misses, so their shares, and those of the lowest frequencies, depend on the mesh.", "Tunnelling between branches is in the conductivity, and is left out of the shares of the heat and of the medians.", "The heat capacity and the diffusivity too are the vibrations' alone.", "Wavevectors q are in the reciprocal axes of the conventional cell.", "The values leave out spin–orbit coupling.", "The remaining notes are on the crystal's structure and ground state.", "In our tests on oxides, the gap in r²SCAN with a U missed measured ones by 0.5 eV on average, and was about as often too wide as too narrow.", "r²SCAN+U can choose the wrong magnetic order, or give one to a crystal that really has none.", "With a U, an order of the d orbitals can distort a crystal far more than it really does."], "caution": "The crystal's structure or ground state is in some doubt; see the notes after the results.", "values": {"conductivity_W_per_m_K": 4.5, "conductivity_by_axis_W_per_m_K": {"a": 4.9, "b": 4.7, "c": 4.0}, "isotopically_pure_conductivity_W_per_m_K": 4.5, "conductivity_in_100_nm_grains_W_per_m_K": 3.3, "conductivity_by_axis_within_one_100_nm_grain_W_per_m_K": {"a": 3.8, "b": 3.6, "c": 2.7}, "frequency_below_which_heat_is_carried_in_100_nm_grains_cm-1": {"50%": 70, "90%": 262}, "percent_of_heat_by_the_lowest_three_branches_in_100_nm_grains": 54, "lattice_thermal_diffusivity_mm2_per_s": 1.9, "isochoric_heat_capacity_MJ_per_m3_K": 2.33, "heat_carriers": {"median_free_path_nm": 22, "median_speed_km_per_s": 2.9, "median_lifetime_ps": 7.8, "percent_of_heat_capacity_that_carries_half_the_heat": 1.1}, "frequency_below_which_heat_is_carried_cm-1": {"50%": 59, "90%": 186}, "percent_of_heat_by_frequency_cm-1": {"0 to 50": 40, "50 to 100": 37, "100 to 150": 7, "150 to 200": 7, "200 to 250": 1, "250 to 300": 2, "300 to 350": 3, "over 350": 3}, "percent_of_heat_by_branch": {"1": 19, "2": 24, "3": 22, "4": 7, "5": 5, "6": 3, "7 to 54": 20}, "modes_that_carry_the_most_heat": [{"branch": 3, "at": "q = (0, 0, 1/5)", "equivalent_wavevectors": 2, "frequency_cm-1": 36, "speed_km_per_s": 5.5, "lifetime_ps": 48, "percent_of_heat": 4.3}, {"branch": 3, "at": "q = (0, 1/5, 0)", "equivalent_wavevectors": 2, "frequency_cm-1": 50, "speed_km_per_s": 6.4, "lifetime_ps": 23, "percent_of_heat": 3.5}, {"branch": 3, "at": "q = (1/9, 0, 0)", "equivalent_wavevectors": 2, "frequency_cm-1": 48, "speed_km_per_s": 6.4, "lifetime_ps": 21, "percent_of_heat": 3.1}, {"branch": 2, "at": "q = (1/9, 0, 0)", "equivalent_wavevectors": 2, "frequency_cm-1": 26, "speed_km_per_s": 3.7, "lifetime_ps": 51, "percent_of_heat": 2.5}, {"branch": 1, "at": "q = (0, 1/5, 1/5)", "equivalent_wavevectors": 4, "frequency_cm-1": 31, "speed_km_per_s": 3.2, "lifetime_ps": 38, "percent_of_heat": 2.3}, {"branch": 2, "at": "q = (0, 1/5, 1/5)", "equivalent_wavevectors": 4, "frequency_cm-1": 32, "speed_km_per_s": 3.7, "lifetime_ps": 26, "percent_of_heat": 2.1}, {"branch": 3, "at": "q = (0, 1/5, 1/5)", "equivalent_wavevectors": 4, "frequency_cm-1": 60, "speed_km_per_s": 5.8, "lifetime_ps": 10, "percent_of_heat": 2.1}, {"branch": 2, "at": "q = (1/9, 0, −1/5)", "equivalent_wavevectors": 2, "frequency_cm-1": 28, "speed_km_per_s": 3.4, "lifetime_ps": 62, "percent_of_heat": 2.0}], "heat_capacity_weighted_anharmonic_linewidth_percent_of_frequency": 1.8, "cubic_forces_at_classical_thermal_displacements_percent_of_harmonic": 15, "four_phonon_percent_of_heat_carrying_phonons_scattering": 4, "tunnelling_percent_of_conductivity": 8}, "structure": {"cell": {"a": 5.131, "b": 8.992, "c": 10.411, "beta": 90.74}, "sites": [["La", "4a", 0, 0.0049, 0], ["Cr", "4a", 0.0004, 0.3355, 0.2501], ["Sb", "4a", 0.0109, 0.3356, 0.75], ["O", "4a", 0.1355, 0.4978, 0.1439], ["O", "4a", 0.1896, 0.1875, 0.1474], ["O", "4a", 0.2118, 0.1878, 0.6447], ["O", "4a", 0.322, 0.3127, 0.3525], ["O", "4a", 0.3288, 0.3145, 0.8561], ["O", "4a", 0.3933, 0.0109, 0.8548]], "relaxed_in": "r²SCAN+U (U = 1 eV on Cr)", "starting_structure": "a calculated one from the Alexandria database"}, "ground_state": {"method": "r²SCAN+U", "program": "dft", "energy_above_hull_meV_per_atom": 22, "magnetic_order": "antiferromagnetic"}, "notes_on_the_results": {"notes": ["The conductivity would be 4% higher without four-phonon scattering, and unchanged in the relaxation-time approximation.", "Our own correction for the longest sound waves, which phono3py's mesh samples poorly, gives 13% of the conductivity.", "The grains' walls are taken to scatter every phonon. The conductivity in grains includes 0.36 W/(m K) of tunnelling, which was calculated again with the walls' scattering added to the modes' widths. The values by axis within one grain include tunnelling.", "Tunnelling isn't calculated again for the mean values without four-phonon scattering and with one isotope of each element, but is held at 0.35 W/(m K).", "By the fitted force constants, the lowest optical mode at Γ is 80 cm⁻¹, moving the atoms mostly along a, with 35% of its kinetic energy on Sb, 27% on La, 25% on O and 13% on Cr; and the lowest mode of the waves that double the cell, at q = (1/2, 1/2, 0), is 17 cm⁻¹, with 57% of its kinetic energy on La, 19% on Sb and 18% on O. Under 40 cm⁻¹ the fit can be off by tens of cm⁻¹, and can hide a weak instability. A mode can be low because its atoms are heavy, so these shares needn't show which atom is held most loosely.", "A separate calculation of its harmonic spectrum, by frozen waves, found no imaginary mode at its own wavevectors.", "The remaining notes are on the crystal's structure and ground state.", "The crystal's relaxation began in space group P-31c with 18 atoms in the primitive cell, and didn't keep that symmetry.", "Learned potentials relaxed some other structures of this formula and put them higher, and DFT didn't calculate them, so one may still be lower."]}, "run_times": {"this_property": ["Drawing of randomly displaced supercells: 5 s on 4 vCPUs (AMD EPYC).", "r²SCAN+U single point, 74 runs (spin-polarised): from 67 s (108 atoms, 8 k-points) to 11 min (180 atoms, 2×2×2 k-mesh) on 16 vCPUs (AMD EPYC), summing to 4.3 h.", "PBEsol+U single point, 2 runs (36 atoms, 24 k-points, spin-polarised): 36 to 40 s each on 4 vCPUs (AMD EPYC).", "PBEsol+U search for the lowest filling of the orbitals (36 atoms, 6 k-points, spin-polarised, light settings): 2.5 min on 4 vCPUs (AMD EPYC).", "PBEsol+U relaxation, 2 runs (36 atoms, spin-polarised): 62 s (24 k-points, 11 steps) and 77 s (90 k-points, 2 steps) on 16 vCPUs (AMD EPYC).", "PBEsol+U single point with band energies, 2 runs (36 atoms, 90 k-points, spin-polarised): 61 s (bands at 10 k-points) and 1.8 min (bands at 75 k-points) on 16 vCPUs (AMD EPYC).", "PBEsol+U DFPT permittivity and Born charges with their ground state (36 atoms, 54 k-points, further k-points of its own for the field's response, spin-polarised): 3.9 min on 16 vCPUs (AMD EPYC).", "phono3py and FourPhonon, phonon Boltzmann transport with three-phonon scattering and randomly sampled four-phonon processes, after a fit of force constants to given forces (18 atoms, 450 three-phonon q-points): 9.7 min on 16 vCPUs (AMD EPYC).", "Together these used 74 vCPU-hours."]}}